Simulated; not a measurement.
{"formula": "LaNiSn", "space_group": "C2/m", "property": "plasma frequency and Fermi velocity", "method": {"name": "r²SCAN", "program": "The DFT code and BoltzTraP2 26.3.1", "known_error": "In our tests on 28 metals, its plasma frequencies missed the measured ones by 13% in the median and were mostly too high, most of all in the magnets Fe and FeSn, at 1.7 and 2.6 times the measured."}, "notes": ["BoltzTraP2 interpolated the bands from 384 irreducible k-points. The sums over the Fermi surface are at 300 K, without spin–orbit coupling. The plasma frequency is Drude's, unscreened. All electrons are taken to have one mean free path λ, which isn't calculated. Correlations that make electrons heavier are left out."], "caution": "The crystal's structure or ground state is in some doubt; see the notes after the results.", "structure": {"cell": {"a": 11.869, "b": 4.363, "c": 5.433, "beta": 94.25}, "sites": [["La", "4i", 0.1183, 0, 0.3122], ["Ni", "4i", 0.2159, 0, 0.8771], ["Sn", "4i", 0.3959, 0, 0.1901]], "relaxed_in": "r²SCAN", "starting_structure": "a calculated one from the Alexandria database"}, "values": {"plasma_frequency_eV": 3.38, "rms_fermi_velocity_1e5_m_per_s": 3.81, "resistivity_times_mean_free_path_1e-16_ohm_m2": 17.6, "lowest_plasma_frequency_eV": 3.25, "highest_plasma_frequency_eV": 3.55, "resistivity_times_mean_free_path_along_best_axis_1e-16_ohm_m2": 15.7, "resistivity_times_mean_free_path_along_worst_axis_1e-16_ohm_m2": 18.7}, "ground_state": {"method": "r²SCAN", "program": "dft", "energy_above_hull_meV_per_atom": 14, "magnetic_order": "none"}, "notes_on_the_results": {"notes": ["The plasma frequency is 3.55 eV at 9° from [101], 3.32 at 30° from c and 3.25 along b, with a root mean square of 3.38. On their own k-mesh, these sums have 0.70 states per eV and atom at the Fermi level.", "The resistivity times λ is 15.7 × 10⁻¹⁶ Ω m² at 19° from the normal to the bc plane and 18.7 across that direction, with a harmonic mean of 17.6.", "The remaining notes are on the crystal's structure and ground state.", "Another structure of this formula, one from the Materials Project in space group Pnma, lies 12 meV per atom below the crystal."]}, "run_times": {"this_property": ["r²SCAN single point with band energies, 3 runs (6 atoms, 360 k-points): from 8 s (bands at 164 k-points) to 12 s (bands at 320 k-points) on 16 vCPUs, summing to 32 s.", "BoltzTraP2, band interpolation and Boltzmann transport, 2 runs (6 atoms, 4 bands): 4 s (164 irreducible k-points) and 5 s (384 irreducible k-points) on 4 vCPUs (AMD EPYC).", "Together these used 9.1 vCPU-minutes."]}}